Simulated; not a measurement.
{"formula": "MnPt", "space_group": "P4/mmm", "property": "dilute substitutional solute", "of": {"solute": "Hf"}, "method": {"name": "r²SCAN supercell, relaxed in a fixed cell and corrected for its strain", "program": "dft", "known_error": "In pure non-magnetic metals, plain r²SCAN missed 22 measured heats of solution by 0.13 eV on average and up to 0.5, 32 changes of volume by 0.6 Å³ and up to 3.8, with transition metals' the worst, and 18 bindings with a vacancy by 0.07 eV and up to 0.2, and all three heats at saturation were 0.3 to 0.7 eV too high; no compound was checked; no magnet was checked in this functional."}, "notes": ["One atom of Hf took the place of one of Mn or Pt in an antiferromagnetic supercell of 48 atoms that repeats every 9.3 Å, and the atoms were relaxed in the fixed cell. Each of two unlike sites was calculated.", "No site between the atoms was calculated. Each relaxation kept its starting symmetry, so a lower form with less would have been missed. Zero-point motion and the entropy of vibrations are left out.", "The values leave out spin–orbit coupling.", "The remaining notes are on the crystal's structure and ground state.", "r²SCAN can give a metal moments that are too large, or that the real one lacks, and can choose the wrong order.", "r²SCAN's large moments on Mn made several metals' volumes over 5% too large in our tests."], "structure": {"cell": {"a": 2.834, "c": 3.659}, "sites": [["Mn", "1a", 0, 0, 0], ["Pt", "1d", 0.5, 0.5, 0.5]], "relaxed_in": "r²SCAN", "starting_structure": "a measured one from the Crystallography Open Database"}, "values": {"replaces": "Mn", "heat_of_solution_from_its_element_eV": -1.62, "chemical_potential_of_the_replaced_atom_for_that_heat_from_its_element_eV": -1.23, "heat_of_solution_at_saturation_eV": 0.53, "change_of_volume_Å3_per_solute_atom": 8.2, "solute_moment_μB": 0.2}, "ground_state": {"method": "r²SCAN", "program": "dft", "energy_above_hull_meV_per_atom": 0, "magnetic_order": "antiferromagnetic"}, "notes_on_the_results": {"notes": ["Its heat of solution on Mn is −1.62 eV, counted from hcp Hf (space group P6_3/mmc), so dissolving it gives off heat. That is for the growth of the host that favours the solute most, with a chemical potential, counted from the element at 0 K, of −1.23 eV for Mn, in equilibrium with solid Mn₃Pt₅ (structure by analogy). It would be 0.92 eV on Pt, in the growth that favours each. At saturation the heat on Mn is 0.53 eV, with chemical potentials, counted from the elements at 0 K, of −1.12 eV for Hf and −0.20 eV for Mn, in equilibrium with solid HfPt from the Materials Project. The higher that is, the less dissolves.", "Relaxing moves the nearest atoms: 8 Pt by 0.02 Å outwards on average; 4 Mn by 0.08 Å outwards on average. By the cell's stress and the host's bulk modulus, each atom of Hf would swell the crystal by 8.2 Å³, or 56% of a mean atom's volume. For the fixed cell's strain, 0.04 eV has been taken off its energy there. The Hf has a moment of 0.16 μB. A real solute's may fluctuate or be screened, which this calculation can't show, and its size and heat depend on it."]}, "run_times": {"this_property": ["Choice of a supercell: 3 s on 16 vCPUs (Intel Xeon).", "r²SCAN single point, 3 runs (4 atoms, 2,592 k-points, spin-polarised): 36 to 39 s each on 4 vCPUs (AMD EPYC), summing to 1.9 min.", "r²SCAN single point, 2 runs (48 atoms, 216 k-points, spin-polarised): 5.2 to 5.8 min each on 16 vCPUs (AMD EPYC).", "r²SCAN relaxation in a fixed cell, 4 runs (48 atoms, 3×3×3 k-mesh, spin-polarised): from 70 s (4 steps) to 2.2 min (5 steps) on 16 vCPUs (AMD EPYC), summing to 6.0 min.", "Together these used 4.7 vCPU-hours.", "Its runs, timed or not, include those on the perfect crystal, but not any shared ones behind its elements' energies and its competing phases."]}}